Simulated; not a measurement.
{"formula": "C18H14O", "space_group": "P-1", "property": "orbital make-up of the electronic states", "method": {"name": "r²SCAN+rVV10, with Löwdin's projections of the states", "program": "our DFT code", "known_error": "In our tests on 61 crystals, our DFT code and VASP agreed within 0.05 eV on a centre and 1 point on a share nine times in ten, but another choice of orbitals often changes a share by 10 to 60% of itself, and typically moves a centre by 0.1 eV, or by 0.3 for an early metal's d and 0.7 for a metal's p."}, "notes": ["Our DFT code projects the states on free atoms' orbitals, made orthogonal by Löwdin's method, and our own script averages over energy, so counts and shares are approximate.", "A shell's centre is the mean energy of the middle 80% of its filled states, over all its element's atoms, and its marks are the means around their 10% and 90% points. Its count includes its share of the bonds, so a formally empty shell has one too.", "What a shell has below the lowest energy that is counted, as in the 2s bands of N, O and F, is left out, so its count can be short.", "Energies are from the valence-band top, and states are counted down to −12 eV. A shell may have gaps between its marks, so its centre is a mean and needn't be a level. Weight in a distant band can pull a mark far out, and the centre too.", "The shares of the highest filled and the lowest empty state are means over any states that are degenerate with them. Those within 0.3 eV can differ, since a flatter band nearby can outweigh that state.", "The rest of the states lies in shells that aren't named, such as most elements' outer s, or in no orbital, as between the atoms."], "caution": "The crystal's structure or ground state is in some doubt; see the notes after the results.", "structure": {"cell": {"a": 8.592, "b": 9.142, "c": 9, "alpha": 66.95, "beta": 72.8, "gamma": 75.32}, "sites": [["C", "2i", 0.0045, 0.3052, 0.3859], ["C", "2i", 0.1502, 0.6592, 0.4952], ["C", "2i", 0.2026, 0.798, 0.348], ["C", "2i", 0.2078, 0.6878, 0.0819], ["C", "2i", 0.2065, 0.6453, 0.9527], ["C", "2i", 0.2098, 0.086, 0.7778], ["C", "2i", 0.2146, 0.1268, 0.9071], ["C", "2i", 0.2431, 0.5138, 0.517], ["C", "2i", 0.3513, 0.7328, 0.0896], ["C", "2i", 0.3482, 0.6457, 0.8226], ["C", "2i", 0.357, 0.7771, 0.2202], ["C", "2i", 0.348, 0.0941, 0.6431], ["C", "2i", 0.3574, 0.1764, 0.9099], ["C", "2i", 0.3647, 0.2174, 0.0413], ["C", "2i", 0.4876, 0.6902, 0.8245], ["C", "2i", 0.4945, 0.7353, 0.9563], ["C", "2i", 0.4883, 0.1398, 0.6417], ["C", "2i", 0.5009, 0.8194, 0.225], ["H", "2i", 0.0038, 0.7915, 0.6528], ["H", "2i", 0.0305, 0.4122, 0.278], ["H", "2i", 0.1092, 0.2609, 0.446], ["H", "2i", 0.0982, 0.688, 0.1801], ["H", "2i", 0.096, 0.6111, 0.949], ["H", "2i", 0.1012, 0.047, 0.7769], ["H", "2i", 0.1104, 0.1196, 1.012], ["H", "2i", 0.21, 0.4101, 0.625], ["H", "2i", 0.2589, 0.2099, 0.1446], ["H", "2i", 0.3554, 0.4957, 0.427], ["H", "2i", 0.3451, 0.6092, 0.7226], ["H", "2i", 0.3419, 0.0636, 0.5403], ["H", "2i", 0.4071, 0.854, 0.4626], ["H", "2i", 0.4031, 0.3089, 0.2746], ["O", "2i", 0.1221, 0.9326, 0.3296]], "relaxed_in": "r²SCAN+rVV10", "starting_structure": "a measured one from the Crystallography Open Database"}, "values": {"filled_shells": {"C 2p": {"electrons_per_atom": 2.8, "centre_eV": -5.2, "lower_mark_eV": -9.5, "upper_mark_eV": -1.7}, "H 1s": {"electrons_per_atom": 0.7, "centre_eV": -6.06, "lower_mark_eV": -9.7, "upper_mark_eV": -3.6}, "O 2p": {"electrons_per_atom": 4.5, "centre_eV": -4.21, "lower_mark_eV": -7.5, "upper_mark_eV": -1.3}}, "shares_within_0.3_eV_of_the_valence_band_top_percent": {"C 2p": 97, "O 2p": 2, "the rest": 1}, "shares_within_0.3_eV_of_the_conduction_band_bottom_percent": {"C 2p": 80, "O 2p": 14, "H 1s": 1, "the rest": 4}, "shares_of_the_highest_filled_state_percent": {"C 2p": 98, "O 2p": 1, "the rest": 1}, "shares_of_the_lowest_empty_state_percent": {"C 2p": 90, "O 2p": 5, "H 1s": 1, "the rest": 4}}, "ground_state": {"method": "r²SCAN+rVV10", "program": "our DFT code", "energy_above_hull_meV_per_atom": 183, "magnetic_order": "none"}, "notes_on_the_results": {"notes": ["The remaining notes are on the crystal's structure and ground state.", "In our tests on crystals of molecules, so narrow a gap in r²SCAN+rVV10 was typically 25 to 40% narrower than HSE06's, which may itself be too narrow."]}, "run_times": {"this_property": ["Our DFT code, r²SCAN+rVV10 single point with density of states (66 atoms, 3×3×3 k-mesh, 7×7×7 k-mesh for the density of states): 2.2 min on 16 vCPUs (Intel Xeon)."]}}